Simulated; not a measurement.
{"formula": "ScNbO4", "space_group": "P2/c", "property": "point defect", "of": {"defect": "Cl on O's site", "site": ["O", "4g", 0.236, 0.1144, 0.5928]}, "method": {"name": "HSE06 supercell at one k-point, with the atoms relaxed from where r²SCAN left them after a search in PBEsol, and corrected for its size, with r²SCAN's changes of energy in a larger supercell of 240 atoms", "program": "VASP 6.6.1, with our DFT code for the band gap and the permittivities, and pydefect 0.10.1 for the correction", "known_error": "Twenty donors' levels were 0.13 eV from measured ones on average, but the eight deeper than 0.1 eV were 0.3 off and the worst 1.2; those tests had no larger supercell and no relaxation in the hybrid."}, "notes": ["A charge more negative than −1 would be unusual for this defect, and isn't counted. Its last electrons may be trapped on the host's atoms beside it.", "Only the nearest neighbours are listed, so longer bonds may be left out. An element's sites are numbered in the order in which the structure lists them.", "The remaining notes are on the crystal's structure and ground state.", "In a wide-gap oxide of Ti, V, Nb, Ta, Mo or W, the gap in r²SCAN is typically 0 to 15% below the measured edge of absorption, by our tests."], "caution": "Some of these results are doubtful; see the notes after them.", "structure": {"cell": {"a": 4.821, "b": 5.689, "c": 5.093, "beta": 91.08}, "sites": [["Sc", "2e", 0, 0.1824, 0.25], ["Nb", "2f", 0.5, 0.6838, 0.25], ["O", "4g", 0.236, 0.1144, 0.5928], ["O", "4g", 0.2815, 0.3937, 0.0621]], "relaxed_in": "r²SCAN", "starting_structure": "a calculated one from the Materials Project"}, "values": {"host_band_gap_eV": 5.21, "stable_charges": [1, 0, -1], "further_charges_may_be_stable": true, "transition_levels": [{"charges": "+1/0", "above_valence_band_eV": 4.11, "below_conduction_band_eV": 1.1}, {"charges": "0/-1", "above_valence_band_eV": 4.24, "below_conduction_band_eV": 0.97}], "capture_of_a_carrier": {"charge_before": 0, "captures": "hole", "zero_phonon_line_eV": 4.11, "relaxation_energy_eV": 0.97, "mean_phonon_energy_meV": 79, "huang_rhys_factor": 12.3, "classical_barrier_to_nonradiative_capture_eV": 2.54, "emission_peak_if_radiative_eV": 3.14, "emission_width_at_300_K_eV": 0.68}}, "ground_state": {"method": "r²SCAN", "program": "our DFT code", "energy_above_hull_meV_per_atom": 0, "magnetic_order": "none"}, "notes_on_the_results": {"notes": ["Charges from +1 to −3 were calculated, in a supercell of 96 atoms whose images lie 11.2 Å apart. There, at one mean-value k-point, away from Γ, VASP relaxed 32 defect structures with PBEsol, and then, with r²SCAN, the best at each charge that the defect held. A relaxation stops, often at its first step in the second functional, once it is predicted to gain under 4 meV more in the first or 8 meV in the second, and that gain is counted. One that runs out of steps may have up to 50 meV left. The size correction (after Kumagai and Oba) uses a static permittivity of 19 to 32 by axis. Each of two sites of O had its own search through the charges. The numbers here are for the site O1, on which the defect costs least in r²SCAN, to within 0.05 eV, at a charge of −1.", "VASP then relaxed the perfect cell and six of the defect's structures in HSE06, on the same lattice. The perfect cell's atoms moved by up to 0.02 Å, which gained 0.12 eV, and the defect's structures were given the same moves beforehand. The valence-band top is the perfect cell's highest level, moved by r²SCAN's step from its k-point to the true top. The gap of 5.21 eV is HSE06's by our DFT code on r²SCAN's structure, plus the 0.08 eV by which relaxing widened it at the cell's k-point.", "A charge of −3 isn't counted, since its last carriers are probably the band's own, which only so small a cell holds near the defect.", "With r²SCAN, VASP also relaxed the states that are stable or nearly so in a larger supercell, of 240 atoms whose images lie 15.4 Å apart, and corrected them likewise. That changed their energies by −0.05 eV at +1, −0.09 eV at 0, +0.02 eV at −1 and +0.21 eV at −3. HSE06 wasn't run in that cell, and its energies at those charges are given the same changes. A still larger cell might move a level by up to as much again, either way.", "As the Fermi level rises through the gap, the defect's charge seems to go from +1 to 0, then −1, then −2, then −3. (+1/0) lies 4.11 eV above the valence-band top and 1.10 eV below the conduction-band bottom. (0/−1) lies 4.24 eV above the valence-band top and 0.97 eV below the conduction-band bottom. (−1/−2) isn't settled, and came out 4.64 eV above the valence-band top and 0.57 eV below the conduction-band bottom. (−2/−3) isn't settled, and came out 5.16 eV above the valence-band top and 0.04 eV below the conduction-band bottom.", "Counting from the valence-band top, the study from r²SCAN's energies, in HSE06's gap of 5.13 eV on r²SCAN's structure, has (+1/0) at 4.11 eV; (0/−1) at 4.29 eV. That study's energy at a charge of 0 isn't plain r²SCAN's, whose self-interaction tends to spread a carrier. The trapped electron's energy is taken from its orbital, as calculated in the same structure without that carrier.", "At a charge of +1, it has 1 Nb at 2.40 Å, 2 Sc at 2.42 to 2.46 Å and 5 O at 2.82 to 2.90 Å, where O had 1 Nb at 1.87 Å, 2 Sc at 2.11 to 2.20 Å and 5 O at 2.79 to 3.04 Å. At a charge of 0, with one unpaired electron and 82% of the atoms' spin on one Nb, it has 1 Nb at 2.36 Å, 2 Sc at 2.42 to 2.46 Å and 3 O at 2.80 to 2.85 Å, where O had 1 Nb at 1.87 Å, 2 Sc at 2.11 to 2.20 Å and 3 O at 2.79 to 2.91 Å. At a charge of −1, it has 1 Nb at 2.42 Å, 2 Sc at 2.43 to 2.46 Å and 7 O at 2.83 to 2.95 Å, where O had 1 Nb at 1.87 Å, 2 Sc at 2.11 to 2.20 Å and 7 O at 2.79 to 3.04 Å. At a charge of −2, with one unpaired electron and 67% of the atoms' spin on two Nb, it has 1 Nb at 2.42 Å, 2 Sc at 2.44 to 2.47 Å and 6 O at 2.83 to 2.93 Å, where O had 1 Nb at 1.87 Å, 2 Sc at 2.11 to 2.20 Å and 6 O at 2.79 to 3.04 Å. At a charge of −3, it has 1 Nb at 2.42 Å, 2 Sc at 2.46 Å and 6 O at 2.83 to 2.93 Å, where O had 1 Nb at 1.87 Å, 2 Sc at 2.11 to 2.20 Å and 6 O at 2.79 to 3.04 Å.", "The defect's own relaxation in HSE06 gained 0.01 eV at +1, 0.02 eV at 0, 0.02 eV at −1, 0.04 eV at −2 and 0.07 eV at −3. With self-interaction taken out, the study in r²SCAN traps an electron 1.02 eV from the conduction-band bottom, at a charge of 0. Methods can differ by half an eV or more on such a carrier, even on one structure.", "At a charge of 0 the defect can capture a hole from the valence-band top, which frees 4.11 eV. The atoms then move, by 1.6 amu^½ Å in mass-weighted distance, and give 0.97 eV to phonons, so the emission peaks at 3.14 eV. Of that relaxation, 0.30 eV is the correction for the cell's size, mostly for the ions' polarisation beyond it. The motion and its forces are only those within the cell. By the forces that set off that motion, the phonons' mean energy is 79 meV, and so the Huang–Rhys factor is 12. That makes the band 0.65 eV wide at half its height in the cold, and 0.68 eV at 300 K. The two states' parabolas cross 2.5 eV up, which is the classical barrier to capture without light. Any error in HSE06's gap passes into these energies. Stiff modes rule the phonons' mean energy, so the Huang–Rhys factor is a lower bound. In our one test, HSE06 put the emission of C in GaN 0.6 eV too low.", "That near the conduction-band bottom, and at so high a charge, (−2/−3) may not lie in the gap at all, given the error of the correction for the cell's size.", "The levels on the other site are only for information, and are from r²SCAN's energies in the first supercell, counted from HSE06's valence-band top. On O2 it costs 0.10 eV less in mid-gap, and has (+1/0) at 4.32 eV; (0/−1) unsettled at 4.63 eV.", "The charge 0 is stable by only 0.06 eV, which is within this method's error, so it may not be stable at all. In such a compound of Nb, HSE06's gap may be too wide as well as too narrow, and the levels' depths err with it."]}, "run_times": {"this_property": ["Our DFT code, r²SCAN single point (12 atoms, 72 k-points): 7 s on 4 vCPUs (AMD EPYC).", "Our DFT code, HSE06 single point with band energies (12 atoms, 40 k-points, bands at 12 k-points): 70 s on 16 vCPUs (AMD EPYC).", "Our DFT code, r²SCAN single point with band energies (12 atoms, 144 k-points, bands at 4 k-points): 11 s on 4 vCPUs (AMD EPYC).", "Our DFT code, r²SCAN DFPT Γ-point phonons, permittivity and Born charges with their ground state (12 atoms, 72 k-points, further k-points of its own for the field's response): 17 s on 16 vCPUs (AMD EPYC).", "pydefect, finite-size charge corrections, 56 runs: 2 to 3 s each on 4 vCPUs, summing to 2.3 min.", "Its runs, timed or not, include those on the perfect crystal, and the semilocal search for the defect's structures."]}}